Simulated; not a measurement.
{"formula": "Zr3Rh", "space_group": "P4/mmm", "property": "Bader charges", "method": {"name": "r²SCAN, with Bader's analysis of an all-electron density by linearised augmented plane waves (LAPW), on the structure that was relaxed by PAW", "program": "The DFT code, after a first analysis in the DFT code", "known_error": "LAPW is used since a first analysis by PAW showed a very flat density between the atoms. There a small change of the density can create, remove or multiply the electrons outside the atoms, and the DFT code warns that even a small error or strain can change an atom's charge by over 1 e. We give no figure for LAPW's own error, and these values are for one functional, one volume and one k-mesh, and for its default basis. A larger basis can still change or remove a faint maximum."}, "notes": ["Sites are numbered by element in the order of the structure's list, and are given only where an element's atoms differ by 0.05 e or more.", "A Bader charge is not an oxidation state: in a salt it's usually smaller, and in an alloy it also counts how the atoms share the space.", "Our own script averages the atoms' charges, and gives any maximum of the density on a bond between two like atoms of a non-metal or metalloid to those atoms.", "Electrons between the atoms, as in an electride, count as an atom's unless the density has a maximum there."], "values": {"mean_charges_e": {"Zr": 0.61, "Rh": -1.73}, "charges_of_unlike_sites_e": {"Zr1": 0.15, "Zr2": 0.85}, "mean_basin_volumes_Å3": {"Zr": 19.0, "Rh": 23.3}, "electrons_outside_the_atoms_per_formula_unit": 0.11}, "structure": {"cell": {"a": 3.316, "c": 7.366}, "sites": [["Zr", "1a", 0, 0, 0], ["Zr", "2h", 0.5, 0.5, 0.282], ["Rh", "1b", 0, 0, 0.5]], "relaxed_in": "r²SCAN", "starting_structure": "a calculated one from the Alexandria database"}, "ground_state": {"method": "r²SCAN", "program": "dft", "energy_above_hull_meV_per_atom": 21, "magnetic_order": "none"}, "notes_on_the_results": {"notes": ["The density has maxima away from the nuclei, whose 0.11 electrons per formula unit belong to no atom.", "Those maxima are faint: on the way to a nearby nucleus the density falls by at most 0.082%. The charges of a formula unit's atoms add up to the electrons outside the atoms, and so depend on them too.", "No other run in this record confirms LAPW's figures.", "The remaining notes are on the crystal's structure and ground state.", "The crystal lies 21 meV per atom above another structure of this formula, one built by analogy in space group Cmcm."]}, "run_times": {"this_property": ["r²SCAN single point with Bader charges (4 atoms, 2,700 k-points): 45 s on 4 vCPUs (Intel Xeon).", "r²SCAN all-electron LAPW single point with Bader charges (4 atoms, 2,700 k-points): 2.4 min on 4 vCPUs (Intel Xeon).", "Together these used 12 vCPU-minutes."]}}